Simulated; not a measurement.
{"series": "The ions of NiF₂₋ₙ(dmap)ₙ, in the gas", "what_changes": "the number of F ligands that dmap replaces, n", "about": "These values are gathered from the members' own records, and the series may have further members that aren't given here. A pair of members is compared in the methods that have both. The methods disagree on it if two put it in opposite orders, each by more than any stated margin, and it's otherwise too close to tell if one is within that margin. Signs are counted likewise. A percentage is null where the mean size is within the margin. Agreement between methods doesn't show that they're right.", "quantities": [{"quantity": "the vertical ionisation energy, in eV", "methods_and_checks": ["Single points in PySCF, in a triple-zeta basis with diffuse functions (quadruple zeta for CCSD(T)), on ωB97X-D3(BJ) structures, with a shared spin–orbit shift and, unless the value is vertical, zero-point energy. A member may never have been made. The check that follows covers only the members that are marked as within it. On 24 measured vertical ionisation energies of transition metals' compounds (d⁰ and d¹⁰ halides and oxides, metallocenes and two carbonyls), ωB97M-V is off by a mean of 0.22 eV (2.3%), which passes the limit of 5% that was set beforehand, as do its trends."], "members": [{"member": "NiF2", "ωB97M-V": 12.5, "PBE0-D3(BJ)": 12.18, "r²SCAN-D4": 11.78, "B2GP-PLYP-D3(BJ)": 12.56, "CCSD(T)": 12.51}, {"member": "NiF(dmap)", "note": "In ωB97M-V, NiF(dmap)⁺ at the neutral's structure is a mixture of spins (⟨S²⟩ is 1.09, against 0.75 for a pure doublet), and no energy is corrected for that. In B2GP-PLYP-D3(BJ), NiF(dmap)⁺ at the neutral's structure slid away from the electronic state that it started in.", "ωB97M-V": 8.97, "PBE0-D3(BJ)": 8.67, "r²SCAN-D4": 8.09, "B2GP-PLYP-D3(BJ)": 9.37}, {"member": "Ni(dmap)2", "note": "In the reference determinant of B2GP-PLYP-D3(BJ), Ni(dmap)2⁺ at the neutral's structure is a mixture of spins (⟨S²⟩ is 1.03, against 0.75 for a pure doublet), which makes B2GP-PLYP-D3(BJ) less sure.", "ωB97M-V": 6.66, "PBE0-D3(BJ)": 6.3, "r²SCAN-D4": 5.86, "B2GP-PLYP-D3(BJ)": 6.62}], "agreement": {"margin": 0.05, "all methods": {"on_each_member's_sign": {"agree": 3, "disagree": 0}, "on_each_pair's_order": {"agree": 3, "disagree": 0}}, "PBE0-D3(BJ) against ωB97M-V": {"on_each_member's_sign": {"agree": 3, "disagree": 0}, "on_each_pair's_order": {"agree": 3, "disagree": 0}, "mean_difference": -0.327, "mean_absolute_difference_as_percent_of_the_mean_size": 3.5, "mean_absolute_difference_in_changes_between_members_as_percent_of_their_mean_size": 1.0}, "r²SCAN-D4 against ωB97M-V": {"on_each_member's_sign": {"agree": 3, "disagree": 0}, "on_each_pair's_order": {"agree": 3, "disagree": 0}, "mean_difference": -0.8, "mean_absolute_difference_as_percent_of_the_mean_size": 8.5, "mean_absolute_difference_in_changes_between_members_as_percent_of_their_mean_size": 2.7}, "B2GP-PLYP-D3(BJ) against ωB97M-V": {"on_each_member's_sign": {"agree": 3, "disagree": 0}, "on_each_pair's_order": {"agree": 3, "disagree": 0}, "mean_difference": 0.14, "mean_absolute_difference_as_percent_of_the_mean_size": 1.8, "mean_absolute_difference_in_changes_between_members_as_percent_of_their_mean_size": 7.5}}}, {"quantity": "the adiabatic ionisation energy, in eV", "methods_and_checks": ["Single points in PySCF, in a triple-zeta basis with diffuse functions (quadruple zeta for CCSD(T)), on ωB97X-D3(BJ) structures, with a shared spin–orbit shift and, unless the value is vertical, zero-point energy. A member may never have been made. Each ion has the lowest form that any start reached. Other isomers weren't searched for, and may lie lower. The check that follows covers only the members that are marked as within it. On 23 measured adiabatic ionisation energies of transition metals' compounds (small oxides, carbonyls, Cp compounds and three monofluorides), ωB97M-V is off by a mean of 0.22 eV (2.9%), which passes the limit of 5% that was set beforehand, as do its trends."], "members": [{"member": "NiF2", "ωB97M-V": 12.28, "PBE0-D3(BJ)": 11.97, "r²SCAN-D4": 11.67, "B2GP-PLYP-D3(BJ)": 12.34, "CCSD(T)": 12.28}, {"member": "NiF(dmap)", "note": "In the reference determinant of B2GP-PLYP-D3(BJ), NiF(dmap)⁺ is a mixture of spins (⟨S²⟩ is 1.41, against 0.75 for a pure doublet), which makes B2GP-PLYP-D3(BJ) less sure.", "ωB97M-V": 8.46, "PBE0-D3(BJ)": 8.25, "r²SCAN-D4": 7.7, "B2GP-PLYP-D3(BJ)": 8.91}, {"member": "Ni(dmap)2", "ωB97M-V": 6.4, "PBE0-D3(BJ)": 6.07, "r²SCAN-D4": 5.67, "B2GP-PLYP-D3(BJ)": 6.24}], "agreement": {"margin": 0.05, "all methods": {"on_each_member's_sign": {"agree": 3, "disagree": 0}, "on_each_pair's_order": {"agree": 3, "disagree": 0}}, "PBE0-D3(BJ) against ωB97M-V": {"on_each_member's_sign": {"agree": 3, "disagree": 0}, "on_each_pair's_order": {"agree": 3, "disagree": 0}, "mean_difference": -0.283, "mean_absolute_difference_as_percent_of_the_mean_size": 3.1, "mean_absolute_difference_in_changes_between_members_as_percent_of_their_mean_size": 2.0}, "r²SCAN-D4 against ωB97M-V": {"on_each_member's_sign": {"agree": 3, "disagree": 0}, "on_each_pair's_order": {"agree": 3, "disagree": 0}, "mean_difference": -0.7, "mean_absolute_difference_as_percent_of_the_mean_size": 7.7, "mean_absolute_difference_in_changes_between_members_as_percent_of_their_mean_size": 2.6}, "B2GP-PLYP-D3(BJ) against ωB97M-V": {"on_each_member's_sign": {"agree": 3, "disagree": 0}, "on_each_pair's_order": {"agree": 3, "disagree": 0}, "mean_difference": 0.117, "mean_absolute_difference_as_percent_of_the_mean_size": 2.5, "mean_absolute_difference_in_changes_between_members_as_percent_of_their_mean_size": 10.4}}}, {"quantity": "the adiabatic electron affinity, in eV", "methods_and_checks": ["Single points in PySCF, in a triple-zeta basis with diffuse functions (quadruple zeta for CCSD(T)), on ωB97X-D3(BJ) structures, with a shared spin–orbit shift and, unless the value is vertical, zero-point energy. A member may never have been made. Each ion has the lowest form that any start reached. Other isomers weren't searched for, and may lie lower. The check that follows covers only the members that are marked as within it. On 36 measured adiabatic electron affinities of transition metals' compounds (mostly oxides and carbonyls, with only two halides), ωB97M-V is off by a mean of 0.20 eV (9.8%), which passes the limit of 12% that was set beforehand, as do its trends."], "members": [{"member": "NiF2", "note": "In the reference determinant of B2GP-PLYP-D3(BJ), NiF2⁻ is a mixture of spins (⟨S²⟩ is 1.19, against 0.75 for a pure doublet), which makes B2GP-PLYP-D3(BJ) less sure.", "ωB97M-V": 2.22, "PBE0-D3(BJ)": 2.14, "r²SCAN-D4": 2.08, "B2GP-PLYP-D3(BJ)": 2.16, "CCSD(T)": 2.22}, {"member": "NiF(dmap)", "note": "In the reference determinant of B2GP-PLYP-D3(BJ), NiF(dmap)⁻ is a mixture of spins (⟨S²⟩ is 1.42, against 0.75 for a pure doublet), which makes B2GP-PLYP-D3(BJ) less sure. In B2GP-PLYP-D3(BJ), NiF(dmap)⁻ slid away from the electronic state that it started in.", "ωB97M-V": 0.81, "PBE0-D3(BJ)": 0.68, "r²SCAN-D4": 0.67, "B2GP-PLYP-D3(BJ)": 0.28}, {"member": "Ni(dmap)2", "ωB97M-V": 0.16, "PBE0-D3(BJ)": 0.17, "r²SCAN-D4": 0.04, "B2GP-PLYP-D3(BJ)": 0.52}], "agreement": {"margin": 0.05, "all methods": {"on_each_member's_sign": {"agree": 2, "disagree": 0, "too_close_to_tell": 1}, "on_each_pair's_order": {"agree": 2, "disagree": 1}}, "PBE0-D3(BJ) against ωB97M-V": {"on_each_member's_sign": {"agree": 3, "disagree": 0}, "on_each_pair's_order": {"agree": 3, "disagree": 0}, "mean_difference": -0.0667, "mean_absolute_difference_as_percent_of_the_mean_size": 6.9, "mean_absolute_difference_in_changes_between_members_as_percent_of_their_mean_size": 6.8}, "r²SCAN-D4 against ωB97M-V": {"on_each_member's_sign": {"agree": 2, "disagree": 0, "too_close_to_tell": 1}, "on_each_pair's_order": {"agree": 3, "disagree": 0}, "mean_difference": -0.133, "mean_absolute_difference_as_percent_of_the_mean_size": 12.5, "mean_absolute_difference_in_changes_between_members_as_percent_of_their_mean_size": 1.0}, "B2GP-PLYP-D3(BJ) against ωB97M-V": {"on_each_member's_sign": {"agree": 3, "disagree": 0}, "on_each_pair's_order": {"agree": 2, "disagree": 1}, "mean_difference": -0.0767, "mean_absolute_difference_as_percent_of_the_mean_size": 29.8, "mean_absolute_difference_in_changes_between_members_as_percent_of_their_mean_size": 43.2}}}, {"quantity": "the peak of the total cross section for ionisation by electrons, in Å²", "methods_and_checks": ["The binary-encounter-Bethe (BEB) model, on PySCF's Hartree–Fock orbitals with its threshold moved to DFT's ionisation energy, or on G₀W₀'s levels from ωB97X-D3(BJ). Both have core potentials beyond Ne. On 1 measured peak cross section of a transition metal's compound, BEB on Hartree–Fock's levels is off by 0.30 Å² (2.0%), but that is too few to judge."], "members": [{"member": "NiF2", "BEB on Hartree–Fock's levels": 4.67, "BEB on G₀W₀'s levels": 5.67}, {"member": "NiF(dmap)", "BEB on Hartree–Fock's levels": 18.4, "BEB on G₀W₀'s levels": 21.7}, {"member": "Ni(dmap)2", "BEB on Hartree–Fock's levels": 34.6, "BEB on G₀W₀'s levels": 42.6}], "agreement": {"BEB on G₀W₀'s levels against BEB on Hartree–Fock's levels": {"on_each_member's_sign": {"agree": 3, "disagree": 0}, "on_each_pair's_order": {"agree": 3, "disagree": 0}, "mean_difference": 4.1, "mean_absolute_difference_as_percent_of_the_mean_size": 21.3, "mean_absolute_difference_in_changes_between_members_as_percent_of_their_mean_size": 23.4}}}, {"quantity": "the mean static electronic polarisability, in Å³", "methods_and_checks": ["ωB97M-V without its VV10 term, in PySCF, with all electrons in x2c-TZVPPall and diffuse functions. The polarisability is the electronic part alone, from the dipole in small static fields. The check that follows covers only the members that are marked as within it. On 16 measured polarisabilities (of hydrides, halides, three metallocenes and OsO4), ωB97M-V is off by a mean of 0.31 Å³ (3.6%), which passes the limit of 6% that was set beforehand, as do its trends."], "members": [{"member": "NiF2", "ωB97M-V": 3.47}, {"member": "NiF(dmap)", "ωB97M-V": 14.5}, {"member": "Ni(dmap)2", "ωB97M-V": 25.8}]}]}